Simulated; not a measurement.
{"formula": "ZnGa2VO6", "space_group": "C2/c", "property": "surface energy and band edges", "of": {"face": "(0 0 1)", "termination": "O, with O at 0.35 Å and ZnGa2VO2 at 0.97 Å beneath it as cut"}, "method": {"name": "r²SCAN+U (U = 1 eV on V) on a slab", "program": "dft"}, "notes": ["The cut breaks 4.7 Ga–O (1.84 Å) and 4.7 V–O (2.09 Å) bonds per nm², for the two new faces together.", "In the slab's middle, the orbitals that have a U started from the crystal's own filling. Near its faces they went on from a thinner slab's, which had started from that too. The free atoms were slightly shaken. The outer ions' other fillings weren't searched, and one may lie lower.", "The slab is bare and stoichiometric. A learned potential (PET-OMat) chose its cut and starting positions, from which r²SCAN+U relaxed it, with its middle held.", "The remaining notes are on the crystal's structure and ground state.", "r²SCAN+U can choose the wrong magnetic order, or give one to a crystal that really has none.", "A U can give moments to a compound with one d electron that really has none, as it does the metal SrVO₃, and VO₂, whose ions really pair."], "caution": "Some of these results are doubtful; see the notes after them.", "values": {"surface_energy_J_per_m2": null, "ionisation_energy_eV": null, "electron_affinity_eV": null}, "structure": {"cell": {"a": 10.35, "b": 8.147, "c": 5.802, "beta": 111.09}, "sites": [["Zn", "4e", 0, 0.2039, 0.25], ["Ga", "8f", 0.2201, 0.089, 0.7616], ["V", "4e", 0, 0.5957, 0.25], ["O", "8f", 0.0889, 0.3925, 0.1352], ["O", "8f", 0.1434, 0.0452, 0.4294], ["O", "8f", 0.1455, 0.2975, 0.7471]], "relaxed_in": "r²SCAN+U (U = 1 eV on V)", "starting_structure": "a calculated one from the Alexandria database", "slab": {"atoms": 60, "thickness_A": 16.2, "surface_cell": {"a": 6.59, "b": 6.59, "gamma": 103.6}}}, "ground_state": {"method": "r²SCAN+U", "program": "dft", "energy_above_hull_meV_per_atom": 88, "magnetic_order": "ferromagnetic"}, "notes_on_the_results": {"notes": ["The slab, or the cell that it's set against, may not have kept the crystal's state of spins and orbitals. So its figures are unreliable, and none is given as a value."], "on_the_method": {"known_error": "None applies, since it gives no value."}}, "run_times": {"this_property": ["The learned potential PET-OMat, first guess at the structure, which DFT may not use (20 atoms): 12 s on 4 vCPUs (AMD EPYC).", "The learned potential PET-OMat, screening and relaxations of candidate slabs, 4 runs: from 80 s (at most 96 atoms, 1 face) to 5.1 min (at most 200 atoms, 2 faces) on 16 vCPUs, summing to 13 min.", "r²SCAN+U relaxation in a fixed cell, 9 runs (spin-polarised): from 39 s (20 atoms, 72 k-points, 11 steps) to 3.8 min (60 atoms, 9 k-points, cell with vacuum, 7 steps) on 16 vCPUs, summing to 17 min.", "r²SCAN+U single point, 12 runs (spin-polarised): from 10 s (20 atoms, 80 k-points) to 6.8 min (100 atoms, 12 k-points, cell with vacuum) on 16 vCPUs, summing to 15 min.", "r²SCAN+U single point with band energies, 3 runs (spin-polarised, cell with vacuum): from 2.9 min (60 atoms, 25 k-points, bands at 29 k-points) to 4.8 min (60 atoms, 16 k-points, bands at 20 k-points) on 16 vCPUs, summing to 11 min.", "r²SCAN+U single point with band energies (20 atoms, 36 k-points, bands at 1 k-point, spin-polarised): 22 s on 4 vCPUs (Intel Xeon).", "HSE06 single point with band energies (20 atoms, 36 k-points, bands at 4 k-points, spin-polarised): 66 s on 16 vCPUs (Intel Xeon).", "HSE06 single point, 2 runs (spin-polarised, cell with vacuum): 25 min (40 atoms, 9 k-points) and 29 min (60 atoms, 4 k-points) on 16 vCPUs (AMD EPYC).", "Together these used 30 vCPU-hours.", "These runs were for 3 cuts of its faces together."]}}